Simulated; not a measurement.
{"formula": "PdAsSe", "space_group": "P2_13", "property": "optical response and colour of a metal", "method": {"name": "r²SCAN", "program": "dft", "known_error": "In our tests on 21 metals, its reflectance near 633 nm missed the measured one by 4 percentage points in the median, but by 19 to 28 in copper, TiN and AuAl₂, and in an earlier test by 38 in VN."}, "notes": ["The spectrum is that of independent particles, without local fields or spin–orbit coupling. The free electrons' damping isn't calculated, but taken as 0.1 eV. The transitions between bands are smeared by 0.1 eV, and their lifetimes, which would smooth peaks and dips, are left out.", "A reflectance is a flat surface's at normal incidence, and the colour is that of its mirror reflection in daylight. They and ε are means over polarisations. The film is free-standing and has that mean ε, and the sunlight is AM1.5G. The sphere is far smaller than the wavelength, and a value for a range is a mean over photon energy. The dip is the lowest clear local minimum from 390 to 750 nm, and its place is only rough.", "The lowest plasmon is taken as the first energy at which ε₁ rises through zero with an ε₂ under 2, or under 5 if that zero is sharp. The strongest peak of energy loss can lie far higher. Over 8 eV ε₁ often grazes zero, so the plasmon can be many eV wide, and another zero could have counted. Its energy hasn't been tested against measurement."], "caution": "The crystal's structure or ground state is in some doubt; see the notes after the results.", "structure": {"cell": {"a": 6.142}, "sites": [["Pd", "4a", 0.2422, 0.2422, 0.2422], ["As", "4a", 0.6348, 0.6348, 0.6348], ["Se", "4a", 0.8628, 0.8628, 0.8628]], "relaxed_in": "r²SCAN", "starting_structure": "a measured one from the Crystallography Open Database"}, "values": {"unscreened_plasma_energy_of_free_electrons_eV": 3.56, "lowest_plasmon_eV": 19.88, "interband_onset_eV": null, "reflectance_percent": {"450 nm": 46, "550 nm": 44, "633 nm": 46, "650 nm": 47}, "permittivity_at_633_nm": {"ε1": 2.4, "ε2": 14}, "dip_in_reflectance": {"wavelength_nm": 580, "reflectance_percent": 43}, "interband_ε2": {"0.5 eV": 68, "0.75 eV": 45, "1 eV": 12, "1.25 eV": 18, "1.5 eV": 19, "2 eV": 14, "3 eV": 20, "5 eV": 6.2}, "colour_CIELAB": {"L*": 72, "a*": 1, "b*": -3, "C*": 3}, "sunlight_absorbed_by_an_opaque_piece_percent": 48, "daylight_through_a_10_nm_film_percent": 30, "absorption_of_a_small_sphere_in_water_um2_per_um3": {"400 to 700 nm": 13, "700 to 1350 nm": 7.1}, "mean_interband_ε2_from_800_to_2500_nm": 28}, "ground_state": {"method": "r²SCAN", "program": "dft", "energy_above_hull_meV_per_atom": 0, "magnetic_order": "none"}, "notes_on_the_results": {"notes": ["The mean ε₁ first rises through zero at 1.11 eV, but with an ε₂ of 15 that is too damped to count as a plasmon. The lowest zero that is sharp, or has little loss, is the plasmon at 19.88 eV.", "Up to 8 eV, the mean ε₂ of the transitions between bands has local peaks of 19 at 1.4 eV and 20 at 3.0 eV. It is already over 1 at 0.3 eV, the lowest energy that is looked at, so no onset is given. A clear window, in which it stays under 1 just above the plasmon, is looked for only where the plasmon lies under 5 eV.", "Between 0.5 and 5 eV, a small sphere of it in water absorbs with its most prominent peak at 1.06 eV, where its cross-section for each volume is 8.1 μm² per μm³ and ε is −3.1 + 14i. By 5 eV that cross-section has risen further, to 82. The sphere's plasmon needs ε₁ near −3.5 and a small ε₂.", "The remaining notes are on the crystal's structure and ground state.", "Learned potentials relaxed some other structures of this formula and put them higher, and DFT didn't calculate them, so one may still be lower."]}, "run_times": {"this_property": ["r²SCAN single point with independent-particle optics (12 atoms, 250 k-points, 88 empty bands): 20 min on 4 vCPUs (AMD EPYC)."]}}